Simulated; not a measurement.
{"formula": "Ag3Te2Se4", "space_group": "C2/m", "property": "Bader charges", "method": {"name": "r²SCAN+rVV10, with Bader's analysis of the density", "program": "our DFT code", "known_error": "In our tests on over 100 crystals, our DFT code's and VASP's mean charges of an element differed by 0.01 e in the median, and by about 0.3 e at most, in perchlorates, where our DFT code's match a calculation with all the electrons."}, "notes": ["Sites are numbered by element in the order of the structure's list, and are given only where an element's atoms differ by 0.05 e or more.", "A Bader charge is not an oxidation state: in a salt it's usually smaller, and in an alloy it also counts how the atoms share the space.", "Our own script averages the atoms' charges, and gives any maximum of the density on a bond between two like atoms of a non-metal or metalloid to those atoms.", "Electrons between the atoms, as in an electride, count as an atom's unless the density has a maximum there.", "The values leave out spin–orbit coupling."], "structure": {"cell": {"a": 13.252, "b": 3.704, "c": 10.298, "beta": 117.3}, "sites": [["Ag", "2a", 0, 0, 0], ["Ag", "4i", 0.2098, 0, 0.8419], ["Te", "4i", 0.4171, 0, 0.555], ["Se", "4i", 0.2445, 0, 0.3078], ["Se", "4i", 0.4151, 0, 0.0975]], "relaxed_in": "r²SCAN+rVV10", "starting_structure": "a calculated one from the Alexandria database"}, "values": {"mean_charges_e": {"Ag": 0.38, "Te": 0.36, "Se": -0.47}, "charges_of_unlike_sites_e": {"Se1": -0.42, "Se2": -0.52}, "mean_basin_volumes_Å3": {"Ag": 19.4, "Te": 31.3, "Se": 26.0}}, "ground_state": {"method": "r²SCAN+rVV10", "program": "our DFT code", "energy_above_hull_meV_per_atom": 61, "magnetic_order": "none"}, "run_times": {"this_property": ["Our DFT code, r²SCAN+rVV10 single point with Bader charges (9 atoms, 432 k-points): 17 s on 16 vCPUs (AMD EPYC)."]}}